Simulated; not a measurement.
{"formula": "KAmW2O8", "space_group": "C2/m", "property": "Bader charges", "method": {"name": "r²SCAN, with Bader's analysis of the density", "program": "our DFT code", "known_error": "In our tests on over 100 crystals, our DFT code's and VASP's mean charges of an element differed by 0.01 e in the median, and by about 0.3 e at most, in perchlorates, where our DFT code's match a calculation with all the electrons."}, "notes": ["Sites are numbered by element in the order of the structure's list, and are given only where an element's atoms differ by 0.05 e or more.", "A Bader charge is not an oxidation state: in a salt it's usually smaller, and in an alloy it also counts how the atoms share the space.", "Our own script averages the atoms' charges, and gives any maximum of the density on a bond between two like atoms of a non-metal or metalloid to those atoms.", "The values leave out spin–orbit coupling.", "The remaining notes are on the crystal's structure and ground state.", "Nearly all the compounds of Am from which the hull is built are copies of like elements' compounds, so a missing competing phase is likelier than usual.", "A partly filled 5f shell has several states in r²SCAN, and a calculation can end in one that is up to 0.1 eV per atom above the lowest, with another gap and another ranking of the magnetic orders. In our tests against measurement, r²SCAN bound trivalent americium too weakly, by about 0.8 eV for each Am atom, and tetravalent by 0.4. So it can make americium divalent where it really isn't.", "The ground state's moments on americium are the spins alone, without the orbital moments that spin–orbit coupling brings. In trivalent americium, the usual kind, the orbital moment cancels the spin, so americium may really have no moment.", "r²SCAN puts the filled 5f levels of americium too high and the empty ones too low, so the real gap may be much wider than r²SCAN's, as it was by 1.5 to 2 eV in our tests of three dioxides.", "With spin–orbit coupling a gap in r²SCAN is usually too narrow, so it needn't be nearer the real one than the gap without.", "r²SCAN can choose the wrong magnetic order, or give one to a crystal that really has none."], "structure": {"cell": {"a": 10.203, "b": 10.712, "c": 7.506, "beta": 125.8}, "sites": [["K", "4i", 0.1883, 0, 0.5259], ["Am", "4g", 0, 0.1935, 0], ["W", "4h", 0, 0.333, 0.5], ["W", "4i", 0.3025, 0, 0.0603], ["O", "4i", 0.0794, 0, 0.901], ["O", "4i", 0.4835, 0, 0.657], ["O", "8j", 0.0445, 0.2326, 0.3539], ["O", "8j", 0.1655, 0.3718, 0.0607], ["O", "8j", 0.2176, 0.3726, 0.7338]], "relaxed_in": "r²SCAN", "starting_structure": "a guess, made by putting other elements into another crystal's structure, with its cell estimated from like compounds, by learned potentials and a fit to DFT's volumes"}, "values": {"mean_charges_e": {"K": 0.88, "Am": 2.26, "W": 3.06, "O": -1.16}, "charges_of_unlike_sites_e": {"O1": -1.19, "O2": -1.25, "O3": -1.09, "O4": -1.1, "O5": -1.22}, "mean_basin_volumes_Å3": {"K": 18.8, "Am": 17.0, "W": 9.1, "O": 14.0}}, "ground_state": {"method": "r²SCAN", "program": "our DFT code", "energy_above_hull_meV_per_atom": 0, "magnetic_order": "antiferromagnetic"}, "run_times": {"this_property": ["Our DFT code, r²SCAN single point with Bader charges (24 atoms, 5×5×5 k-mesh, spin-polarised): 2.4 min on 16 vCPUs (Intel Xeon)."]}}